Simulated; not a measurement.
{"formula": "La6Ge2SiTe3", "space_group": "C2/m", "property": "optical response and colour of a metal", "method": {"name": "r²SCAN+rVV10", "program": "dft", "known_error": "In our tests on 21 metals, its reflectance near 633 nm missed the measured one by 4 percentage points in the median, but by 19 to 28 in copper, TiN and AuAl₂, and in an earlier test by 38 in VN."}, "notes": ["The spectrum is that of independent particles, without local fields or spin–orbit coupling. The free electrons' damping isn't calculated, but taken as 0.1 eV. The transitions between bands are smeared by 0.1 eV, and their lifetimes, which would smooth peaks and dips, are left out.", "A reflectance is a flat surface's at normal incidence, and the colour is that of its mirror reflection in daylight. They and ε are means over polarisations. The film is free-standing and has that mean ε, and the sunlight is AM1.5G. The sphere is far smaller than the wavelength, and a value for a range is a mean over photon energy. The dip is the lowest clear local minimum from 390 to 750 nm, and its place is only rough.", "r²SCAN+rVV10 misplaces the f levels of La, so the transitions from or to them are unreliable."], "caution": "Some of these results are doubtful; see the notes after them.", "structure": {"cell": {"a": 19.771, "b": 4.481, "c": 9.097, "beta": 104.41}, "sites": [["La", "4i", 0.1606, 0, 0.0975], ["La", "4i", 0.1724, 0, 0.5688], ["La", "4i", 0.4944, 0, 0.765], ["Ge", "4i", 0.3334, 0, 0.6668], ["Si", "2a", 0, 0, 0], ["Te", "2c", 0, 0, 0.5], ["Te", "4i", 0.3332, 0, 0.1667]], "relaxed_in": "r²SCAN+rVV10", "starting_structure": "a calculated one from the Alexandria database"}, "values": {"unscreened_plasma_energy_of_free_electrons_eV": null, "polarisation_of_plasmon_and_onset": "none, as they are those of the mean ε", "lowest_plasmon_eV": null, "interband_onset_eV": null, "reflectance_percent": {"450 nm": 36, "550 nm": 33, "633 nm": 29, "650 nm": 31}, "permittivity_at_633_nm": {"ε1": 6.1, "ε2": 6.9}, "dip_in_reflectance": {"wavelength_nm": 620, "reflectance_percent": 29}, "interband_ε2": {"0.5 eV": 17, "0.75 eV": 13, "1 eV": 12, "1.25 eV": 12, "1.5 eV": 11, "2 eV": 6.7, "3 eV": 9.7, "5 eV": 9.4}, "colour_CIELAB": {"L*": 64, "a*": -3, "b*": -5, "C*": 5}, "sunlight_absorbed_by_an_opaque_piece_percent": 63, "daylight_through_a_10_nm_film_percent": 45, "width_of_hyperbolic_range_eV": 0.0, "absorption_of_a_small_sphere_in_water_um2_per_um3": {"400 to 700 nm": 13, "700 to 1350 nm": 6.4}, "mean_interband_ε2_from_800_to_2500_nm": 13}, "ground_state": {"method": "r²SCAN+rVV10", "program": "dft", "energy_above_hull_meV_per_atom": 15, "magnetic_order": "none"}, "notes_on_the_results": {"notes": ["In this method it is a semimetal, whose few free carriers depend on how the Fermi level is smeared. Their plasma energy comes out about 0.9 eV (1.0 at 49° from a, 1.0 along b and 0.8 at 34° from c), which is too rough to count as a value, and the plasmon gets none either.", "Up to 8 eV, the mean ε₂ of the transitions between bands has local peaks of 9.8 at 2.8 eV and 9.9 at 4.6 eV. It is already over 1 at 0.3 eV, the lowest energy that is looked at, so no onset is given.", "At 633 nm, depending on the polarisation, the reflectance runs from 26 to 35%, a contrast of 9 points.", "Between 0.5 and 5 eV, a small sphere of it in water absorbs with its most prominent peak at 3.36 eV, where its cross-section for each volume is 27 μm² per μm³ and ε is 1.7 + 6.4i for the polarisation that absorbs most. By 5 eV that cross-section has risen further, to 48. The sphere's plasmon needs ε₁ near −3.5 and a small ε₂.", "From 5.26 eV to 5.84 eV, ε₁ is negative for one polarisation and positive for another, and that is the widest of several such stretches. But to count as hyperbolic it has to be larger in size than ε₂ in both, and no such range is 0.05 eV wide. Within that stretch it comes nearest at 5.36 eV, where ε is −1.7 + 7.8i at 34° from c and 1.3 + 6.2i along b.", "The remaining notes are on the crystal's structure and ground state.", "The ground state's bands, in r²SCAN+rVV10, touch or overlap only slightly, and that functional can close a real gap."]}, "run_times": {"this_property": ["r²SCAN+rVV10 single point with independent-particle optics (12 atoms, 160 k-points, 80-point k-mesh for the optics, 251 bands, k·p interpolation between the k-points): 1.8 min on 16 vCPUs (AMD EPYC)."]}}